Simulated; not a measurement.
{"formula": "CuAsSe", "space_group": "P-3m1", "property": "electric field gradients and quadrupole couplings", "method": {"name": "r²SCAN", "program": "dft", "known_error": "In our tests on 74 crystals, 83 quadrupole couplings of various elements lay typically 10% from the measured ones, and within 25% four times in five, though small ones can be far off."}, "notes": ["The gradients are for atoms at rest. Vzz is the tensor's principal value of largest size. A coupling is the size of eQVzz/h, for the isotope's tabulated quadrupole moment Q (Stone, IAEA, INDC(NDS)-0833, 2021)."], "caution": "Some of these results are doubtful; see the notes after them.", "values": {"sites": {"Cu": {"Vzz_1e21_V_per_m2": 4.28, "asymmetry": 0.0, "Vzz_axis": "along c (towards a neighbouring As)", "isotope": "63Cu", "quadrupole_coupling_size_MHz": 22.8, "highest_NQR_line_MHz": 11.4}, "As": {"Vzz_1e21_V_per_m2": -16.7, "asymmetry": 0.0, "isotope": "75As", "quadrupole_coupling_size_MHz": 126, "highest_NQR_line_MHz": 62.9}, "Se": {"Vzz_1e21_V_per_m2": 41.8, "asymmetry": 0.0}}}, "structure": {"cell": {"a": 3.918, "c": 9.691}, "sites": [["Cu", "2d", "1/3", "2/3", 0.1957], ["As", "2d", "1/3", "2/3", 0.4381], ["Se", "2c", 0, 0, 0.1278]], "relaxed_in": "r²SCAN", "starting_structure": "a calculated one from the Alexandria database"}, "ground_state": {"method": "r²SCAN", "program": "dft", "energy_above_hull_meV_per_atom": 65, "magnetic_order": "none"}, "notes_on_the_results": {"notes": ["By Löwdin's projections, Cu's d orbitals hold 9.72 electrons, and dxy + dx²−y² − (dxz + dyz)/2 − dz² is +0.03, with z along the axis of Vzz. These counts move charge from anions to cations, so they compare only between sites with like neighbours, and to about 0.03 electron. A positive imbalance makes Vzz more positive, but uneven p orbitals, which aren't counted, often outweigh it.", "At As and Se, a coarser mesh of k-points may change the gradient by up to a quarter, or by 0.04 × 10²¹ V/m² where it is small.", "The remaining notes are on the crystal's structure and ground state.", "The crystal lies 65 meV per atom above another structure of this formula, one from the Materials Project in space group Pnma.", "Another structure of this formula, a measured one (COD 1528199) in space group Pbcn, lies 61 meV per atom below the crystal."]}, "run_times": {"this_property": ["r²SCAN single point with electric field gradients (6 atoms, 3,087 k-points): 12 s on 16 vCPUs (AMD EPYC).", "r²SCAN single point with electric field gradients (6 atoms, 1,792 k-points): 20 s on 4 vCPUs (AMD EPYC).", "r²SCAN single point (6 atoms, 845 k-points): 21 s on 4 vCPUs (AMD EPYC).", "Together these used 5.9 vCPU-minutes."]}}